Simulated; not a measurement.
{"formula": "MnGa2I8", "space_group": "C2/m", "property": "altermagnetism and spin splitting", "method": {"name": "r²SCAN+U+rVV10 (U = 1.7 eV on Mn)", "program": "dft", "known_error": "Its classing of a given order agreed with a second analysis for all 137 antiferromagnets in our tests, so it is as sure as the calculated order and structure."}, "notes": ["The values leave out spin–orbit coupling.", "The remaining notes are on the crystal's structure and ground state.", "In our tests on five chlorides and bromides, the gap in r²SCAN with a U was up to 1.5 eV too narrow.", "With spin–orbit coupling a gap in r²SCAN+U+rVV10 is usually too narrow, so it needn't be nearer the real one than the gap without.", "r²SCAN+U+rVV10 can choose the wrong magnetic order, or give one to a crystal that really has none."], "caution": "The crystal's structure or ground state is in some doubt; see the notes after the results.", "values": {"is_altermagnet": false, "largest_spin_moment_within_a_sphere_μB": 4.62}, "structure": {"cell": {"a": 14.49, "b": 8.666, "c": 6.838, "beta": 91.9}, "sites": [["Mn", "2a", 0, 0, 0], ["Ga", "4i", 0.1745, 0, 0.6169], ["I", "4i", 0.1751, 0, 0.2418], ["I", "4i", 0.3402, 0, 0.7383], ["I", "8j", 0.083, 0.2311, 0.7559]], "relaxed_in": "r²SCAN+U+rVV10 (U = 1.7 eV on Mn)", "starting_structure": "a calculated one from the Alexandria database"}, "ground_state": {"method": "r²SCAN+U+rVV10", "program": "dft", "energy_above_hull_meV_per_atom": 6, "magnetic_order": "antiferromagnetic"}, "notes_on_the_results": {"notes": ["In the calculated order, spins are opposed in all of the Mn–Mn pairs at 6.84 Å and in all at 8.44 Å. The real crystal's pattern can be another.", "It isn't an altermagnet, since a translation takes one spin's atoms to the other's, which makes the two spins' bands the same at every k-point. None of the orders that were searched is one.", "The remaining notes are on the crystal's structure and ground state.", "The crystal's relaxation moved far from the starting structure.", "The ground state's band edges weren't searched for again with spin–orbit coupling, so its gap with that may be too wide."]}}